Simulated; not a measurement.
{"formula": "LaRhIn", "space_group": "P-62m", "property": "electron–phonon coupling and superconductivity", "method": {"name": "Harmonic phonons and their coupling to the electrons by linear response in r²SCAN, without spin–orbit coupling, and then the isotropic Eliashberg equations, with an assumed μ* of 0.13, the conventional value (arXiv:cond-mat/9604124), which we take at the phonons' root mean square energy", "program": "dft", "known_error": "In our tests on 39 superconductors it gave 0.3 to 5.5 times the measured transition temperature, and typically 1.3 times, on 20 its λ was typically 1.5 times the value inferred from experiment, and a few metals that hardly superconduct, or don't, got transitions of up to 12 K."}, "notes": ["The mesh of phonons stands for a supercell 12 Å wide. The electrons' smearing of 0.4 eV, with which the phonons were calculated, can hide a weak charge-density wave. For the sums over the Fermi surface, the phonons and their coupling were interpolated onto a much denser mesh.", "Our own script gets the gap at 0 K, which is Δ and not 2Δ, from the isotropic transition by Mitrović's fit, the coherence length from that gap, and the penetration depth from λ and the plasma energy, as means over directions for a crystal without defects.", "The remaining notes are on the crystal's structure and ground state.", "A real form can lie above another if it is made at high pressure or temperature. DFT can also misrank two forms, as r²SCAN puts rutile above anatase, and hcp Co above bcc."], "caution": "Some of these results are doubtful; see the notes after them.", "structure": {"cell": {"a": 7.655, "c": 4.123}, "sites": [["La", "3f", 0.4144, 0, 0], ["Rh", "1a", 0, 0, 0], ["Rh", "2d", "1/3", "2/3", 0.5], ["In", "3g", 0.7556, 0, 0.5]], "relaxed_in": "r²SCAN", "starting_structure": "a calculated one from the Materials Project"}, "values": {"electron_phonon_coupling_lambda": 0.78, "lambda_by_the_element_that_moves": {"La": 0.27, "Rh": 0.29, "In": 0.22}, "three_lowest_branches_share_of_lambda_percent": 29, "most_strongly_coupled_share_of_the_zone_that_gives_half_of_lambda_percent": 46, "superconducting_temperature_K": 3.3, "superconducting_temperature_at_other_mu_star_K": {"0.10": 4.2, "0.16": 2.4}, "superconducting_temperature_anisotropic_K": 3.3, "superconducting_temperature_by_mcmillans_formula_K": 3.5, "superconducting_temperature_by_allen_and_dynes_formula_K": 3.6, "superconducting_gap_meV": 0.52, "gap_spread_percent": 24, "london_penetration_depth_nm": 81, "coherence_length_nm": 80, "sommerfeld_coefficient_with_phonon_enhancement_mJ_per_K2_per_mol_of_formula_units": 9.8, "states_of_both_spins_at_fermi_level_per_eV_per_atom": 0.78, "plasma_energy_eV": 3.2, "root_mean_square_fermi_speed_1e6_m_per_s": 0.35, "coupling_weighted_logarithmic_mean_phonon_energy_meV": 8.5, "coupling_weighted_root_mean_square_phonon_energy_meV": 10, "lambda_times_mean_square_phonon_energy_meV2": 79, "phonon_energy_below_which_half_of_lambda_lies_meV": 9.1, "highest_phonon_energy_meV": 22}, "ground_state": {"method": "r²SCAN", "program": "dft", "energy_above_hull_meV_per_atom": 14, "magnetic_order": "none"}, "notes_on_the_results": {"notes": ["The anisotropic transition temperature is from equations that let the gap vary over the Fermi surface, and follow the density of states away from the Fermi level. At a quarter of that temperature, the middle 90% of the states at the Fermi level have gaps of 0.47 to 0.59 meV, a spread of 24% of their mean.", "With an eighth of the points on the mesh for the Fermi surface, λ comes out within 1%, and the transition within 0.1 K. The full mesh's density of states is within 3% of the converged one. The phonons' own mesh wasn't refined. At q = (0, 0, 0.5) and q = (0.5, 0, 0.5) in the reciprocal axes of the cell that is given, where a distortion would double the primitive cell, the phonons are merely interpolated, so an instability there could be missed.", "The remaining notes are on the crystal's structure and ground state.", "The crystal lies 14 meV per atom above another structure of this formula, one built by analogy with a form of LuRhIn, in space group Pnma."]}, "run_times": {"this_property": ["r²SCAN single point, 2 runs (9 atoms): 8 s (54 k-points) and 24 s (588 k-points) on 4 vCPUs (AMD EPYC).", "r²SCAN relaxation (9 atoms, 225 k-points, 5 steps): 27 s on 4 vCPUs (AMD EPYC).", "r²SCAN DFPT electron–phonon coupling with its ground state, Boltzmann resistivity and Eliashberg equations (9 atoms, 324 k-points, 12-point q-mesh, 6,144-point fine k- and q-mesh): 16 min on 60 vCPUs (Intel Xeon).", "Together these used 16 vCPU-hours."]}}